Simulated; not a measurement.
{"material": "amorphous SiO₂/largely crystalline HfO₂ with an oxide layer of Sr", "family": "dipole layers between amorphous silica and largely crystalline hafnia", "design": {"dopant": "Sr", "codopant": null, "share": 50}, "added_cations_1e14_per_cm2": {"Sr": 7.26}, "method": "Learned potentials made this structure. NEP89 quenched the two films, and PET-MAD relaxed them, and then, with every mass set to 25 u, melted the middle of the stack at 5000 K, held it at 3200 K for 4.5 ps, cooled it to 1400 K in 9 ps and then to 100 K, and relaxed it. r²SCAN at 500 eV (PAW, Γ point, dipole correction) then relaxed it for up to 12 steps, towards 0.12 eV/Å. Atoms tagged 0 stayed where the potentials put them, and those tagged 2 moved as one body. The undoped stacks' and crystalline oxides' values were calculated beforehand in the DFT code, with the same PAW files. A threshold shift is the vacuum step of a blank, which is the same stack with a layer of HfO₂, less this stack's.", "check_against_measurements": "This method missed its check: for six elements, differences between mean shifts were 0.32 V off, where 0.25 was allowed and predicting no change gives 0.44. That supports a large change's direction, and not its size. The other quantities are unchecked. Measured with Sr alone, in other stacks: the most negative of five caps of unknown dose (Kirsch et al., Applied Physics Letters, 2008), whose shifts were 0.25 to 0.6 V in size (Sivasubramani et al., VLSI Symposium 2007).", "limits": "There is no silicon channel, gate metal or fixed charge, and the layer was put at the interface by hand. The potentials have no explicit long-range electrostatics. PET-MAD's energies favour large dipoles more than r²SCAN's do, so it probably exaggerates differences between layers. The slab's free faces can set its gap. The melt's height is fixed by an assumed volume for each oxide, which the added thickness mostly repeats.", "note": "This is one small glass. Its step scatters from glass to glass by 0.6 to 1.2 V, depending on the layer, so only the mean of many is a prediction. A state's shares are as the DFT code divides it among the atoms, and another division would give other shares.", "zero_of_the_shifts": "The blank only adds HfO₂ to HfO₂, which should shift nothing, yet its vacuum step lies 0.26 ± 0.05 V from that of the stack with no layer, for an unknown cause. So the zero of these shifts is unsure by about that much, and those from the blank were mostly more negative than the measured ones.", "threshold_shift_of_all_cells_V": {"mean": -1.185, "standard_error": 0.085, "cells": 127, "mean_from_the_stack_with_no_layer": -0.909}, "r2SCAN": {"vacuum_step_hafnia_less_silica_eV": -1.918, "slab_gap_eV": 2.871, "highest_filled_state_shares": {"O": 0.94, "Si": 0.06, "Hf": 0.0, "Sr": 0.01}, "lowest_empty_state_shares": {"O": 0.4, "Si": 0.0, "Hf": 0.6, "Sr": 0.0}, "threshold_shift_V": 0.536, "largest_force_left_eV_per_angstrom": 0.095, "dopants": {"Sr": {"effective_coordination_number": 5.32, "oxygen_bond_angstrom": 2.533, "share_of_its_oxygens_on_Si": 0.47, "share_of_its_oxygens_on_Hf": 0.59}}, "Si_O_Si_bridges": 43, "oxygens_on_one_Si": 10, "O_O_bonds": 0}, "structure_from_the_learned_potentials": {"cell_angstrom": [10.5, 10.5, 29.0], "elements": "O O O O O O O O Si O Si O O O Si O Si O O Si O Si O O Si Si Si O O O Si O O O Si O Si O O O Si O O O O O O O O Si Si Si Si O Si O O O O Si O O Si O Si O Si O O O Si Si Hf O O Hf Hf O O O O Hf O O O O O Hf O Hf O O O O Hf O O Hf O Hf O Hf O O O O O O Hf O O O O Hf Hf Hf O Hf O O Hf O O O Hf O Hf O O O Hf Hf O O Hf O Hf O O O Hf O Hf O O O Sr O Sr Sr Sr O Sr O Sr Sr O Sr O O", "tags": "0010101011011011001010000001111001010101011010001010001011110011101010112121222212122121111211212112121222112222121121221121221221221121111212111111111111111111", "positions_angstrom": [[5.346, 7.885, 5.465], [6.791, 5.822, 5.866], [6.191, 7.884, 10.03], [0.037, 2.566, 6.681], [5.899, 7.45, 12.941], [3.437, 4.273, 8.1], [5.452, 10.056, 14.538], [1.665, 0.792, 5.713], [3.364, 9.202, 10.963], [8.21, 1.725, 10.329], [1.586, 2.216, 6.475], [7.827, 4.357, 10.251], [10.208, 8.11, 10.772], [2.336, 8.826, 7.211], [7.48, 0.487, 9.546], [1.784, 3.518, 9.962], [7.77, 0.373, 6.314], [4.191, 5.452, 5.841], [7.802, 2.962, 12.634], [1.474, 7.513, 7.688], [4.93, 1.748, 12.093], [8.383, 5.905, 6.135], [7.542, 0.557, 7.909], [5.347, 9.317, 7.661], [9.937, 8.491, 5.925], [5.214, 8.133, 8.776], [2.143, 9.734, 5.85], [10.057, 3.452, 11.367], [4.29, 9.414, 12.27], [3.86, 8.427, 9.64], [8.732, 8.533, 11.244], [5.153, 6.782, 7.86], [8.458, 3.424, 8.0], [8.813, 0.137, 14.83], [2.932, 2.97, 8.915], [3.23, 0.255, 10.487], [5.375, 6.476, 6.263], [5.668, 5.508, 11.227], [8.534, 5.994, 7.76], [2.127, 8.244, 11.518], [9.028, 3.075, 6.502], [3.977, 5.721, 13.732], [10.124, 5.0, 9.292], [8.937, 9.77, 6.014], [1.023, 5.779, 11.327], [9.098, 7.178, 5.388], [3.725, 9.862, 5.409], [1.899, 6.135, 6.908], [8.209, 9.656, 10.171], [8.52, 4.809, 8.87], [6.334, 6.898, 11.392], [2.922, 4.879, 6.669], [5.168, 9.394, 6.033], [10.449, 7.977, 7.379], [4.787, 7.034, 14.064], [0.84, 8.941, 5.146], [5.928, 0.448, 10.059], [8.692, 9.26, 12.703], [5.384, 7.05, 15.628], [9.112, 9.107, 14.333], [6.382, 10.398, 5.6], [2.355, 1.893, 7.861], [1.076, 7.307, 10.687], [4.235, 2.44, 9.649], [8.442, 3.125, 11.187], [8.192, 1.866, 5.805], [4.569, 1.219, 10.651], [2.261, 3.598, 5.877], [1.622, 7.143, 9.214], [8.988, 4.465, 5.65], [0.531, 4.399, 10.476], [4.021, 9.787, 13.873], [3.974, 2.392, 23.429], [3.995, 4.439, 19.859], [2.684, 4.145, 23.799], [3.789, 7.799, 16.852], [1.308, 4.144, 22.329], [0.186, 9.394, 22.033], [7.966, 5.887, 21.838], [7.96, 9.389, 21.838], [7.653, 2.663, 17.336], [3.97, 9.392, 23.43], [0.548, 2.982, 17.192], [5.439, 5.893, 22.031], [5.124, 7.642, 23.85], [6.688, 4.207, 20.215], [2.712, 9.392, 21.846], [7.364, 6.481, 16.19], [8.057, 8.145, 15.2], [1.834, 4.562, 16.55], [7.638, 9.331, 18.617], [7.93, 7.641, 23.791], [6.74, 0.661, 20.209], [5.422, 2.428, 18.485], [1.307, 7.645, 22.331], [10.478, 9.025, 19.054], [2.679, 0.642, 23.801], [5.726, 9.482, 19.442], [1.657, 7.583, 20.26], [3.976, 5.892, 23.427], [6.21, 5.51, 17.73], [6.559, 4.144, 22.324], [3.719, 3.801, 16.454], [10.371, 7.645, 23.854], [5.126, 4.143, 23.852], [2.682, 7.645, 23.802], [2.513, 2.218, 18.625], [1.286, 4.104, 20.276], [9.219, 9.392, 23.422], [2.716, 5.896, 21.846], [0.188, 2.394, 22.033], [5.435, 9.394, 22.034], [9.273, 3.638, 19.458], [9.22, 2.393, 23.423], [5.853, 3.543, 16.63], [3.958, 2.248, 19.812], [5.122, 0.644, 23.854], [7.604, 2.539, 19.309], [7.929, 0.645, 23.787], [10.369, 0.643, 23.851], [2.028, 9.492, 19.562], [5.157, 9.23, 17.592], [7.932, 4.146, 23.8], [6.157, 7.606, 20.191], [6.552, 0.644, 22.322], [7.962, 2.401, 21.839], [8.972, 9.922, 19.859], [0.191, 5.895, 22.038], [10.373, 4.142, 23.853], [3.963, 0.088, 19.755], [1.305, 0.644, 22.329], [9.22, 5.891, 23.425], [0.737, 4.63, 14.972], [8.843, 6.466, 17.41], [6.554, 7.644, 22.321], [3.889, 6.806, 18.66], [5.539, 5.732, 19.524], [9.257, 1.198, 19.168], [1.139, 0.666, 20.222], [2.714, 2.39, 21.847], [2.389, 5.747, 19.688], [5.436, 2.394, 22.033], [0.449, 2.53, 19.124], [1.125, 5.626, 18.194], [5.755, 2.142, 15.349], [2.852, 0.237, 14.323], [3.413, 1.294, 16.286], [2.376, 6.592, 16.18], [6.907, 0.625, 12.94], [5.453, 3.925, 12.96], [9.418, 5.899, 19.62], [2.415, 9.137, 17.632], [1.635, 6.607, 13.786], [0.041, 8.4, 14.5], [6.951, 0.021, 16.329], [9.252, 3.14, 15.333], [7.972, 7.121, 11.439], [0.232, 7.849, 16.864], [7.162, 4.696, 15.363], [3.632, 8.22, 14.418]]}, "structure_after_r2SCAN": {"cell_angstrom": [10.5, 10.5, 29.0], "elements": "O O O O O O O O Si O Si O O O Si O Si O O Si O Si O O Si Si Si O O O Si O O O Si O Si O O O Si O O O O O O O O Si Si Si Si O Si O O O O Si O O Si O Si O Si O O O Si Si Hf O O Hf Hf O O O O Hf O O O O O Hf O Hf O O O O Hf O O Hf O Hf O Hf O O O O O O Hf O O O O Hf Hf Hf O Hf O O Hf O O O Hf O Hf O O O Hf Hf O O Hf O Hf O O O Hf O Hf O O O Sr O Sr Sr Sr O Sr O Sr Sr O Sr O O", "tags": "0010101011011011001010000001111001010101011010001010001011110011101010112121222212122121111211212112121222112222121121221121221221221121111212111111111111111111", "positions_angstrom": [[5.346, 7.885, 5.465], [6.791, 5.822, 5.866], [6.229, 7.928, 9.999], [0.037, 2.566, 6.681], [6.045, 7.46, 12.863], [3.437, 4.273, 8.1], [5.516, 10.104, 14.518], [1.665, 0.792, 5.713], [3.398, 9.197, 10.956], [8.231, 1.714, 10.33], [1.586, 2.216, 6.475], [7.851, 4.344, 10.259], [10.277, 8.169, 10.695], [2.336, 8.826, 7.211], [7.494, 0.49, 9.532], [1.807, 3.527, 9.977], [7.77, 0.373, 6.314], [4.191, 5.452, 5.841], [7.859, 2.96, 12.621], [1.474, 7.513, 7.688], [4.948, 1.731, 12.082], [8.383, 5.905, 6.135], [7.542, 0.557, 7.909], [5.347, 9.317, 7.661], [9.937, 8.491, 5.925], [5.214, 8.133, 8.776], [2.143, 9.734, 5.85], [10.093, 3.449, 11.362], [4.385, 9.384, 12.221], [3.869, 8.415, 9.636], [8.787, 8.542, 11.16], [5.153, 6.782, 7.86], [8.458, 3.424, 8.0], [8.987, 0.201, 14.688], [2.932, 2.97, 8.915], [3.244, 0.247, 10.495], [5.375, 6.476, 6.263], [5.729, 5.53, 11.139], [8.534, 5.994, 7.76], [2.174, 8.229, 11.52], [9.028, 3.075, 6.502], [4.101, 5.738, 13.63], [10.133, 4.991, 9.278], [8.937, 9.77, 6.014], [1.022, 5.795, 11.31], [9.098, 7.178, 5.388], [3.725, 9.862, 5.409], [1.899, 6.135, 6.908], [8.241, 9.655, 10.104], [8.52, 4.809, 8.87], [6.418, 6.906, 11.309], [2.922, 4.879, 6.669], [5.168, 9.394, 6.033], [10.449, 7.977, 7.379], [4.945, 7.024, 13.979], [0.84, 8.941, 5.146], [5.947, 0.448, 10.051], [8.736, 9.254, 12.618], [5.578, 7.002, 15.517], [9.241, 9.156, 14.215], [6.382, 10.398, 5.6], [2.355, 1.893, 7.861], [1.113, 7.319, 10.666], [4.241, 2.436, 9.643], [8.487, 3.115, 11.17], [8.192, 1.866, 5.805], [4.586, 1.212, 10.635], [2.261, 3.598, 5.877], [1.666, 7.131, 9.204], [8.988, 4.465, 5.65], [0.547, 4.41, 10.464], [4.116, 9.781, 13.812], [4.284, 2.378, 23.255], [4.273, 4.414, 19.704], [2.994, 4.131, 23.625], [4.02, 7.809, 16.724], [1.618, 4.13, 22.155], [0.496, 9.38, 21.858], [8.276, 5.873, 21.664], [8.27, 9.375, 21.664], [7.909, 2.67, 17.131], [4.28, 9.378, 23.256], [0.829, 2.989, 17.02], [5.749, 5.879, 21.857], [5.434, 7.628, 23.676], [6.977, 4.192, 20.041], [3.022, 9.378, 21.672], [7.599, 6.486, 16.041], [8.186, 8.244, 15.125], [2.061, 4.588, 16.371], [7.945, 9.331, 18.48], [8.24, 7.627, 23.616], [7.045, 0.67, 20.034], [5.688, 2.426, 18.302], [1.617, 7.631, 22.157], [10.754, 9.003, 18.902], [2.989, 0.628, 23.627], [6.038, 9.462, 19.306], [1.969, 7.583, 20.091], [4.286, 5.878, 23.253], [6.519, 5.518, 17.597], [6.869, 4.129, 22.15], [3.966, 3.86, 16.31], [10.681, 7.631, 23.68], [5.436, 4.128, 23.678], [2.992, 7.631, 23.628], [2.794, 2.153, 18.455], [1.586, 4.067, 20.105], [9.529, 9.378, 23.248], [3.026, 5.882, 21.672], [0.498, 2.38, 21.859], [5.745, 9.38, 21.86], [9.552, 3.639, 19.269], [9.53, 2.379, 23.248], [6.096, 3.565, 16.458], [4.235, 2.247, 19.642], [5.432, 0.629, 23.68], [7.891, 2.538, 19.099], [8.239, 0.631, 23.613], [10.679, 0.629, 23.677], [2.327, 9.498, 19.408], [5.442, 9.168, 17.486], [8.242, 4.131, 23.626], [6.46, 7.58, 20.029], [6.862, 0.63, 22.148], [8.272, 2.387, 21.665], [9.292, 9.95, 19.699], [0.501, 5.881, 21.864], [10.683, 4.127, 23.679], [4.265, 0.075, 19.609], [1.615, 0.63, 22.155], [9.53, 5.877, 23.251], [0.953, 4.653, 14.81], [9.144, 6.444, 17.17], [6.864, 7.63, 22.147], [4.165, 6.774, 18.5], [5.811, 5.716, 19.377], [9.544, 1.202, 18.926], [1.389, 0.645, 20.055], [3.024, 2.376, 21.673], [2.665, 5.734, 19.514], [5.746, 2.38, 21.859], [0.726, 2.527, 18.938], [1.374, 5.614, 18.055], [5.958, 2.18, 15.175], [2.914, 0.201, 14.227], [3.64, 1.326, 16.118], [2.568, 6.624, 16.069], [6.975, 0.658, 12.885], [5.517, 3.924, 12.857], [9.672, 5.909, 19.401], [2.689, 9.186, 17.479], [1.789, 6.645, 13.675], [0.166, 8.439, 14.349], [7.163, 0.045, 16.228], [9.474, 3.105, 15.079], [8.062, 7.104, 11.314], [0.474, 7.921, 16.701], [7.386, 4.724, 15.189], [3.8, 8.21, 14.371]]}, "run_times": ["melt and quench of 2 cells with the learned potential PET-MAD, 64 runs (160 atoms): 2,060 to 5,392 s each on 4 vCPUs (AMD EPYC, Intel Xeon).", "r²SCAN relaxation, 127 runs (160 atoms): 83 to 706 s each on 16 vCPUs (AMD EPYC, Intel Xeon).", "HSE06 single point, 4 runs (160 atoms): 406 to 810 s each on 16 vCPUs (AMD EPYC, Intel Xeon)."]}